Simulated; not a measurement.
{"formula": "LiMgPdSb", "space_group": "F-43m", "property": "plasma frequency and Fermi velocity", "method": {"name": "r²SCAN", "program": "The DFT code and BoltzTraP2 26.3.1", "known_error": "In our tests on 28 metals, its plasma frequencies missed the measured ones by 13% in the median and were mostly too high, most of all in the magnets Fe and FeSn, at 1.7 and 2.6 times the measured."}, "notes": ["BoltzTraP2 interpolated the bands from 4495 irreducible k-points. The sums over the Fermi surface are at 300 K, without spin–orbit coupling. The plasma frequency is Drude's, unscreened. All electrons are taken to have one mean free path λ, which isn't calculated. Correlations that make electrons heavier are left out."], "values": {"plasma_frequency_eV": 2.25, "rms_fermi_velocity_1e5_m_per_s": 5.79, "resistivity_times_mean_free_path_1e-16_ohm_m2": 62.5}, "structure": {"cell": {"a": 6.503}, "sites": [["Li", "4a", 0, 0, 0], ["Mg", "4c", 0.25, 0.25, 0.25], ["Pd", "4b", 0.5, 0.5, 0.5], ["Sb", "4d", 0.75, 0.75, 0.75]], "relaxed_in": "r²SCAN", "starting_structure": "a calculated one from the Materials Project"}, "ground_state": {"method": "r²SCAN", "program": "dft", "energy_above_hull_meV_per_atom": 91, "magnetic_order": "none"}, "notes_on_the_results": {"notes": ["On their own k-mesh, these sums have 0.099 states per eV and atom at the Fermi level."]}, "run_times": {"this_property": ["r²SCAN single point with band energies, 9 runs (4 atoms, 9×9×9 k-mesh): from 9 s (bands at 256 k-points) to 19 s (bands at 320 k-points) on 4 vCPUs (AMD EPYC), summing to 1.9 min.", "r²SCAN single point with band energies, 3 runs (4 atoms, 9×9×9 k-mesh): from 10 s (bands at 2,247 k-points) to 25 s (bands at 1,661 k-points) on 16 vCPUs, summing to 55 s.", "BoltzTraP2, band interpolation and Boltzmann transport, 5 runs (4 atoms, 3 bands): from 6 s (45 irreducible k-points) to 45 s (1,661 irreducible k-points) on 4 vCPUs (AMD EPYC), summing to 80 s.", "BoltzTraP2, band interpolation and Boltzmann transport (4 atoms, 3 bands, 4,495 irreducible k-points): 3.4 min on 32 vCPUs (Intel Xeon).", "Together these used 2.2 vCPU-hours."]}}